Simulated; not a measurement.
{"formula": "Ba4GeSb", "space_group": "Pnma", "property": "altermagnetism and spin splitting", "method": {"name": "r²SCAN", "program": "dft", "known_error": "Its classing of a given order agreed with a second analysis for all 137 antiferromagnets in our tests, so it is as sure as the calculated order and structure."}, "notes": ["The values leave out spin–orbit coupling."], "caution": "The crystal's structure or ground state is in some doubt; see the notes after the results.", "structure": {"cell": {"a": 9.365, "b": 5.262, "c": 20.101}, "sites": [["Ba", "4c", 0.0247, 0.25, 0.2105], ["Ba", "4c", 0.0305, 0.25, 0.9384], ["Ba", "4c", 0.1324, 0.25, 0.6479], ["Ba", "4c", 0.1444, 0.25, 0.4392], ["Ge", "4c", 0.2582, 0.25, 0.0634], ["Sb", "4c", 0.2735, 0.25, 0.806]], "relaxed_in": "r²SCAN", "starting_structure": "a calculated one from the Alexandria database"}, "values": {"is_altermagnet": false, "largest_spin_moment_within_a_sphere_μB": 0.07}, "ground_state": {"method": "r²SCAN", "program": "dft", "energy_above_hull_meV_per_atom": 40, "magnetic_order": "antiferromagnetic"}, "notes_on_the_results": {"notes": ["In the calculated order, spins are opposed in half of the Ba4–Ba4 pairs at 4.49 Å and in none of the Ba1–Ba4 pairs at 4.66 Å. An element's sites are numbered as they come in the structure. The real crystal's pattern can be another.", "It isn't an altermagnet, since a translation takes one spin's atoms to the other's, which makes the two spins' bands the same at every k-point. None of the orders that were searched is one.", "The remaining notes are on the crystal's structure and ground state.", "Only some starts reach its moments, and DFT often gives such a metal moments that the real one lacks, so this one's may not be real."]}}